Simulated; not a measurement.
{"formula": "Na2UF8", "space_group": "I4/mmm", "property": "point defect", "of": {"defect": "Na vacancy"}, "method": {"name": "HSE06 supercell at one k-point, with the atoms held where r²SCAN left them after a search in PBEsol, and corrected for its size", "program": "VASP 6.6.1, with our DFT code for the band gap and the permittivities, and pydefect 0.10.1 for the correction"}, "notes": ["Charges from +1 to −1 were calculated, in a supercell of 55 atoms whose images lie 10.1 Å apart. There, at one mean-value k-point, away from Γ, VASP relaxed seven defect structures with PBEsol, and then, with r²SCAN, the best at each charge that the defect held. A relaxation stops, often at its first step in the second functional, once it is predicted to gain under 4 meV more in the first or 8 meV in the second, and that gain is counted. One that runs out of steps may have up to 50 meV left. The size correction (after Kumagai and Oba) uses a static permittivity of 4.5 to 6.3 by axis.", "The remaining notes are on the crystal's structure and ground state.", "In our tests against measurement, r²SCAN bound uranium's fluorides and chlorides too strongly, by 0.06 to 0.24 eV per atom, and most at its highest valences.", "Where empty 5f levels set the gap, that in r²SCAN can be far narrower than a hybrid functional's, and we haven't tested it against measurement.", "With spin–orbit coupling a gap in r²SCAN is usually too narrow, so it needn't be nearer the real one than the gap without."], "caution": "Some of these results are doubtful; see the notes after them.", "structure": {"cell": {"a": 5.497, "c": 10.466}, "sites": [["Na", "4d", 0, 0.5, 0.25], ["U", "2a", 0, 0, 0], ["F", "16m", 0.2215, 0.2215, 0.1182]], "relaxed_in": "r²SCAN", "starting_structure": "a calculated one from the Materials Project"}, "values": {"host_band_gap_eV": 4.66, "stable_charges": [1, 0, -1], "transition_levels": [{"charges": "+1/0", "above_valence_band_eV": 0.78, "below_conduction_band_eV": 3.88}, {"charges": "0/-1", "above_valence_band_eV": 1.4, "below_conduction_band_eV": 3.27}]}, "ground_state": {"method": "r²SCAN", "program": "our DFT code", "energy_above_hull_meV_per_atom": 0, "magnetic_order": "none"}, "notes_on_the_results": {"notes": ["VASP then ran HSE06 on three of the defect's structures and on the perfect cell, with the atoms held. Those are the states that were stable in r²SCAN or might become so, and the hybrid hasn't tested any other charge. The valence-band top is the perfect cell's highest level, moved by r²SCAN's step from its k-point to the true top, and the gap of 4.7 eV is HSE06's by our DFT code. These values leave out spin–orbit coupling, which narrows the ground state's gap by 0.18 eV.", "As the Fermi level rises through the gap, the defect's charge goes from +1 to 0, then −1. (+1/0) lies 0.78 eV above the valence-band top and 3.88 eV below the conduction-band bottom. (0/−1) lies 1.40 eV above the valence-band top and 3.27 eV below the conduction-band bottom.", "Counting from the valence-band top, the study from r²SCAN's energies, in the same gap, has (+1/0) at 0.48 eV; (0/−1) at 1.42 eV.", "At a charge of −1, its 8 nearest F (at first 2.39 Å away) move about 0.1 Å outwards. At a charge of 0, with one unpaired electron and 94% of the atoms' spin on two F, its 8 nearest F (at first 2.39 Å away) move by up to 0.3 Å outwards and 0.4 Å inwards. At a charge of +1, its 8 nearest F (at first 2.39 Å away) move by up to 0.3 Å outwards and 0.9 Å inwards, and two F have formed a bond of 1.40 Å.", "Much of the conduction-band bottom lies on U, whose 5f levels r²SCAN misplaces, so the defect's levels are less sure than usual.", "In the study in r²SCAN, the last hole at a charge of +1 is bound hardly more deeply, if at all, than one that traps itself in the perfect crystal, which gains 1.49 eV with its self-interaction avoided. So it may belong or pass to the host, and that charge may not be stable. HSE06 often makes so wide a gap too narrow, by a few tenths of an eV or, in the widest, by over 2 eV, so levels may lie further from one edge or both than is given, and one just inside the true gap may be missed."], "on_the_method": {"known_error": "This sort of defect wasn't checked systematically, but donors' levels deeper than 0.1 eV were 0.3 eV from measured ones on average, and anion vacancies' 0.5 eV."}}, "run_times": {"this_property": ["Our DFT code, r²SCAN single point (11 atoms, 75 k-points): 13 s on 4 vCPUs (Intel Xeon).", "Our DFT code, HSE06 single point with band energies (11 atoms, 32 k-points, bands at 1 k-point): 14 s on 16 vCPUs (AMD EPYC).", "Our DFT code, r²SCAN single point with band energies (11 atoms, 147 k-points, bands at 4 k-points): 9 s on 4 vCPUs (Intel Xeon).", "Our DFT code, r²SCAN DFPT Γ-point phonons, permittivity and Born charges with their ground state (11 atoms, 75 k-points): 88 s on 16 vCPUs (AMD EPYC).", "pydefect, finite-size charge corrections, 8 runs: 1 to 3 s each on 4 vCPUs, summing to 16 s.", "Its runs, timed or not, include those on the perfect crystal, and the semilocal search for the defect's structures."]}}